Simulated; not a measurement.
{"formula": "Ga5As3Se3", "space_group": "Pmm2", "property": "point defect", "of": {"defect": "O on As's site", "site": ["As", "1c", 0.5, 0, 0.2541]}, "method": {"name": "r²SCAN+rVV10 supercell at one k-point, searched from several starting structures in PBEsol, corrected for its size, and set against HSE06's band edges", "program": "VASP 6.6.1, with our DFT code for the band edges and the permittivity, and pydefect 0.10.1 for the correction"}, "notes": ["Charges from +1 to −1 were calculated, in a supercell of 55 atoms whose images lie 9.7 Å apart. There, at one mean-value k-point, away from Γ, VASP relaxed 13 defect structures with PBEsol, and then, with r²SCAN+rVV10, the best at each charge that the defect held. A relaxation stops, often at its first step in the second functional, once it is predicted to gain under 4 meV more in the first or 8 meV in the second, and that gain is counted. One that runs out of steps may have up to 50 meV left. The size correction (after Kumagai and Oba) uses a static permittivity of 11.1 to 12.8 by axis. Of two sites it is on the one that is lowest at a charge of +1, by 0.05 eV in PBEsol. Its other charges were started only there, and on another site its levels may differ.", "O₂ is taken as no richer than at 1000 K and 1 bar, and all else is at 0 K.", "Only the nearest neighbours are listed, so longer bonds may be left out."], "caution": "The crystal's structure or ground state is in some doubt; see the notes after the results.", "values": {"host_band_gap_eV": 1.47, "stable_charges": [1, -1], "transition_levels": [{"charges": "+1/-1", "above_valence_band_eV": 0.62, "below_conduction_band_eV": 0.85}], "formation_energy_with_fermi_level_at_valence_band_top_eV": {"+1": 1.69, "0": 2.45, "-1": 2.93}, "formation_energy_with_fermi_level_in_mid_gap_eV": 2.19, "growth_for_these_energies": {"favours_the_defect": "most", "chemical_potentials_from_elements_at_0_K_eV": {"O": -3.19, "As": -0.29}, "in_equilibrium_with": ["the phases into which the crystal would decompose, in its place", "solid GaAs from the Materials Project", "solid Ga₂Se₃ from the Materials Project", "solid Ga₂O₃ from the Materials Project", "solid GaSe from the Materials Project"]}, "capture_of_a_carrier": {"charge_before": 0, "captures": "hole", "zero_phonon_line_eV": 0.76, "relaxation_energy_eV": 0.24, "mean_phonon_energy_meV": 18, "huang_rhys_factor": null, "classical_barrier_to_nonradiative_capture_eV": 0.28, "emission_peak_if_radiative_eV": 0.52, "emission_width_at_300_K_eV": 0.27}}, "structure": {"cell": {"a": 3.932, "b": 11.768, "c": 5.62}, "sites": [["Ga", "1a", 0, 0, 0], ["Ga", "2g", 0, 0.3419, 0.0079], ["Ga", "2h", 0.5, 0.1695, 0.5033], ["As", "1c", 0.5, 0, 0.2541], ["As", "2g", 0, 0.1718, 0.7573], ["Se", "1b", 0, 0.5, 0.7553], ["Se", "2h", 0.5, 0.3454, 0.2768]], "relaxed_in": "r²SCAN+rVV10", "starting_structure": "a calculated one, made by putting other elements into a structure from the Materials Project or the Crystallography Open Database and relaxing it with the learned potential PET-OMat"}, "ground_state": {"method": "r²SCAN+rVV10", "program": "our DFT code", "energy_above_hull_meV_per_atom": 7, "magnetic_order": "none"}, "notes_on_the_results": {"notes": ["Aligned by the mean electrostatic potential, HSE06's valence-band top lies 0.28 eV below r²SCAN+rVV10's, and its conduction-band bottom 0.26 eV above r²SCAN+rVV10's, whose gap is 0.93 eV with the supercell's settings. Unless it is said below, a deep level stays put while those edges move, so its depth changes by that edge's shift.", "The level (+1/−1) takes more than one electron at once (negative U), and there the charge 0 lies 0.14 eV higher.", "At a charge of +1, it has 3 Ga at 1.99 Å, where As had 4 Ga at 2.43 Å (of which 1 Ga is now 3.39 Å away), and lies 0.4 Å off the site. At a charge of −1, it has 3 Ga at 1.91 to 2.09 Å, where As had 4 Ga at 2.43 Å (of which 1 Ga is now 2.97 Å away), and lies 0.8 Å off the site, and one Ga atom has moved 0.9 Å towards the defect's site.", "These energies put the crystal 7 meV per atom above its competing phases of other formulas, which is within the functional's error, so it is taken as level with them, which narrows the chemical potentials' range or fixes them.", "At a charge of 0 the defect can capture a hole from the valence-band top, which frees 0.76 eV. The atoms then move, by 9.2 amu^½ Å in mass-weighted distance, and give 0.24 eV to phonons, so the emission peaks at 0.52 eV. Of that relaxation, 0.05 eV is the correction for the cell's size, mostly for the ions' polarisation beyond it. The motion and its forces are only those within the cell. By the forces that set off that motion, the phonons' mean energy is 18 meV, and so the Huang–Rhys factor is 14. That makes the band 0.15 eV wide at half its height in the cold, and 0.27 eV at 300 K. The two states' parabolas cross 0.28 eV up, which is the classical barrier to capture without light. Any error in HSE06's gap passes into these energies. This capture is at the level (+1/0), 0.76 eV above the valence-band top and 0.71 eV below the conduction-band bottom. That isn't among the levels above, since the state at a charge of 0 misses being stable by 0.14 eV where it comes nearest. In that state, with one unpaired electron and 45% of the atoms' spin on four Ga and one O, it has 4 Ga at 2.11 Å, where As had 4 Ga at 2.43 Å. Stiff modes rule the phonons' mean energy, and far softer ones the atoms' motion, so that Huang–Rhys factor can't be trusted. In our tests in GaN, this method's emission peaks were 0.15 to 0.9 eV too low.", "The remaining notes are on the crystal's structure and ground state.", "At its size, the gap in r²SCAN+rVV10 is typically 20 to 40% too narrow, by our tests, and can be under half the real one."], "on_the_method": {"known_error": "Twenty donors' levels were 0.15 eV from measured ones on average, but the seven deeper than 0.1 eV were 0.4 off and the worst 1.4; formation energies were 0.5 eV off for Schottky and Frenkel pairs, nearly all in halides, and a like calculation of neutral oxygen vacancies was 0.8 eV off."}}, "run_times": {"this_property": ["Our DFT code, r²SCAN single point, 2 runs (11 atoms): 19 s (32 k-points) and 36 s (140 k-points) on 4 vCPUs (AMD EPYC).", "Our DFT code, r²SCAN single point with band energies (11 atoms, 100 k-points, bands at 118 k-points): 21 s on 16 vCPUs (AMD EPYC).", "Our DFT code, r²SCAN single point with band energies (11 atoms, 100 k-points, bands at 26 k-points): 25 s on 4 vCPUs (AMD EPYC).", "Our DFT code, HSE06 single point with band energies (11 atoms, 64 k-points, bands at 1 k-point): 3.2 min on 16 vCPUs (Intel Xeon).", "Our DFT code, r²SCAN single point with band energies (11 atoms, 72 k-points, bands at 4 k-points): 24 s on 4 vCPUs (Intel Xeon).", "Our DFT code, r²SCAN DFPT Γ-point phonons, permittivity and Born charges with their ground state (11 atoms, 100 k-points, further k-points of its own for the field's response): 3.0 min on 16 vCPUs (Intel Xeon).", "pydefect, finite-size charge corrections, 17 runs: 1 to 2 s each on 4 vCPUs, summing to 31 s.", "Its runs, timed or not, include those on the perfect crystal, and any on an element, but not those behind its hull of competing phases."]}}